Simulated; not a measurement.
{"formula": "In4AsP3", "space_group": "P-43m", "property": "Bader charges", "method": {"name": "r²SCAN+rVV10, with Bader's analysis of the density", "program": "our DFT code", "known_error": "In our tests on over 100 crystals, our DFT code's and VASP's mean charges of an element differed by 0.01 e in the median, and by about 0.3 e at most, in perchlorates, where our DFT code's match a calculation with all the electrons."}, "notes": ["A Bader charge is not an oxidation state: in a salt it's usually smaller, and in an alloy it also counts how the atoms share the space.", "Our own script averages the atoms' charges, and gives any maximum of the density on a bond between two like atoms of a non-metal or metalloid to those atoms."], "caution": "The crystal's structure or ground state is in some doubt; see the notes after the results.", "structure": {"cell": {"a": 5.934}, "sites": [["In", "4e", 0.2539, 0.2539, 0.2539], ["As", "1a", 0, 0, 0], ["P", "3c", 0, 0.5, 0.5]], "relaxed_in": "r²SCAN+rVV10", "starting_structure": "an ordered model of a disordered alloy, made by putting other elements into a structure from the Materials Project or the Crystallography Open Database and relaxing it with the learned potential PET-OMat"}, "values": {"mean_charges_e": {"In": 0.93, "As": -0.86, "P": -0.96}, "mean_basin_volumes_Å3": {"In": 21.9, "As": 31.8, "P": 29.9}}, "ground_state": {"method": "r²SCAN+rVV10", "program": "our DFT code", "energy_above_hull_meV_per_atom": 4, "magnetic_order": "none"}, "notes_on_the_results": {"notes": ["The remaining notes are on the crystal's structure and ground state.", "At its size, the gap in r²SCAN+rVV10 is typically 20 to 40% too narrow, by our tests, and can be under half the real one."]}, "run_times": {"this_property": ["Our DFT code, r²SCAN+rVV10 single point with Bader charges (8 atoms, 256 k-points): 14 s on 4 vCPUs (AMD EPYC)."]}}